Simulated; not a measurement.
{"formula": "Mg5Ag6Zn", "space_group": "Immm", "property": "relaxed structure and formation energy", "method": {"name": "r²SCAN", "program": "dft", "known_error": "On alloys and other crystals with few anions or none in our tests, it missed measured formation enthalpies by 0.05 eV per atom and volumes by 1.5% on average. Its competing phases and elements may have used any of our builds. Put on one zero, their energies agreed within 0.13 meV per atom in nine of ten, but about one magnetic run in fifty ended in another state."}, "notes": ["A learned potential took the relaxation's first steps, and DFT finished it. No distortion of lower symmetry was looked for, except any that an order of spins or orbitals brings, so the crystal may be unstable against one.", "The hull is built from a list of measured and predicted phases of these elements, in the same method. Most of those were relaxed by a learned potential and then loosely by DFT, which in a few left the potential's cell as it was.", "In our tests the cohesive energies of 22 transition metals missed by 0.4 eV per atom on average, and a compound carries its elements' errors in proportion.", "The states at the Fermi level are averaged over about 0.1 eV.", "A label such as Mg1 counts that element's sites, in the structure's order.", "The formation energy is relative to hcp Mg, fcc Ag and hcp Zn.", "Our list of phases has no other structure of this formula, so none was compared."], "values": {"formation_energy_eV_per_atom": -0.182, "energy_above_hull_meV_per_atom": 5, "cohesive_energy_eV_per_atom": 2.45, "band_gap_eV": 0.0, "states_at_fermi_level_per_eV_per_atom": 0.24, "unenhanced_sommerfeld_coefficient_mJ_per_K2_per_mol_of_atoms": 0.57, "density_g_per_cm3": 6.57, "volume_Å3_per_atom": 17.56, "magnetic_order": "none", "dimensions_of_bonding": 3, "is_polar": false, "nearest_neighbours_Å": {"Ag–Zn": 2.74, "Mg–Ag": 2.8}, "neighbours": {"Mg1": "8 Ag (4 at 2.80 and 4 at 2.89 Å), 4 Mg at 3.26 Å and 2 Zn at 3.29 Å", "Mg2": "8 Ag (4 at 2.81, 2 at 2.85 and 2 at 2.87 Å) and 4 Mg (2 at 3.22 and 2 at 3.29 Å)", "Mg3": "8 Ag (4 at 2.87, 2 at 2.88 and 2 at 2.89 Å) and 6 Mg (2 at 3.22, 2 at 3.26 and 2 at 3.29 Å)", "Ag1": "2 Zn at 2.78 Å, 6 Mg (2 at 2.85, 2 at 2.88 and 2 at 2.89 Å) and 5 Ag (1 at 3.10 and 4 at 3.21 Å)", "Ag2": "1 Zn at 2.74 Å, 7 Mg at 2.80 to 2.89 Å and 3 Ag (1 at 3.18 and 2 at 3.21 Å)", "Zn": "8 Ag (4 at 2.74 and 4 at 2.78 Å) and 6 Mg (2 at 3.29 and 4 at 3.32 Å)"}, "lowest_mixture_of_other_formulas": [{"formula": "MgAg", "space_group": "Pm-3m", "share_of_atoms": 0.583, "formation_energy_eV_per_atom": -0.211, "structure_is_from": "the Materials Project"}, {"formula": "MgAgZn", "space_group": "Imma", "share_of_atoms": 0.25, "formation_energy_eV_per_atom": -0.17, "structure_is_by_analogy": true}, {"formula": "MgAg3", "space_group": "Cmcm", "share_of_atoms": 0.167, "formation_energy_eV_per_atom": -0.13, "structure_is_by_analogy": true}], "energy_above_that_mixture_meV_per_atom": 5}, "structure": {"cell": {"a": 4.618, "b": 6.578, "c": 13.872}, "sites": [["Mg", "2a", 0, 0, 0], ["Mg", "4i", 0, 0, 0.3276], ["Mg", "4j", 0.5, 0, 0.1657], ["Ag", "4h", 0, 0.2352, 0.5], ["Ag", "8l", 0, 0.2581, 0.1608], ["Zn", "2d", 0.5, 0, 0.5]], "relaxed_in": "r²SCAN", "before_relaxation": {"source": "a calculated one from the Alexandria database", "space_group": "Immm", "cell": {"a": 4.699, "b": 6.54, "c": 14.086}, "sites": [["Mg", "2a", 0, 0, 0], ["Mg", "4i", 0, 0, 0.329], ["Mg", "4j", 0.5, 0, 0.1661], ["Ag", "4h", 0, 0.2402, 0.5], ["Ag", "8l", 0, 0.256, 0.1622], ["Zn", "2d", 0.5, 0, 0.5]]}}, "notes_on_the_results": {"notes": ["The relaxed crystal is itself among the listed phases, one from Alexandria.", "No lower state came from starting with parallel spins."]}, "run_times": {"relaxation_and_ground_state": ["The learned potential PET-MAD, first guess at the structure, which DFT may not use (12 atoms): 14 s on 4 vCPUs (AMD EPYC).", "r²SCAN single point, 4 runs (12 atoms): from 12 s (160 k-points, light settings) to 20 s (160 k-points, spin-polarised, light settings) on 4 vCPUs (AMD EPYC), summing to 65 s.", "r²SCAN single point (12 atoms, 432 k-points): 13 s on 16 vCPUs (AMD EPYC).", "r²SCAN relaxation, 2 runs (12 atoms): 13 s (200 k-points, 5 steps) and 14 s (432 k-points, 4 steps) on 16 vCPUs (AMD EPYC).", "r²SCAN single point with band energies (12 atoms, 192 k-points, bands at 175 k-points): 17 s on 16 vCPUs (AMD EPYC).", "Together these used 20 vCPU-minutes."]}}